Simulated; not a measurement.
{"formula": "BeCdSi2As4", "space_group": "I-4", "property": "large polarons", "method": {"name": "r²SCAN, by Fröhlich's model and Feynman's solution of it, from the band masses, the Born charges and the vibrations at Γ", "program": "dft", "known_error": "In our tests on six simple semiconductors and halides, the electrons' coupling lay within 20% of the value that follows from measurements in five (listed by Devreese, arXiv:cond-mat/0004497) and was half of it in CuCl (whose measured phonon we took from memory), and holes, edges of d or f bands and compounds of Pb, Bi or Po weren't tested."}, "notes": ["Spin–orbit coupling is left out. Where an edge is made of the levels of As, other than s levels, it can change that carrier's mass severalfold, and the other values change with the mass.", "Masses are in electron masses, at the polar phonons' energy from each band edge, and α is the Fröhlich coupling. The model leaves out short-range forces, which can trap a carrier whatever its α.", "Here k is in the reciprocal vectors of the cell that is given.", "The remaining notes are on the crystal's structure and ground state.", "The gap in r²SCAN is typically 20 to 30% too narrow, by our tests."], "caution": "Some of these results are doubtful; see the notes after them.", "structure": {"cell": {"a": 5.594, "c": 10.926}, "sites": [["Be", "2a", 0, 0, 0], ["Cd", "2c", 0, 0.5, 0.25], ["Si", "2b", 0, 0, 0.5], ["Si", "2d", 0, 0.5, 0.75], ["As", "8g", 0.2263, 0.262, 0.8851]], "relaxed_in": "r²SCAN", "starting_structure": "a calculated one from the Open Quantum Materials Database"}, "values": {"electron_frohlich_coupling": null, "electron_polaron_binding_meV": null, "electron_polaron_mass_m_e": null, "hole_frohlich_coupling": 0.143, "hole_polaron_binding_meV": 5.9, "hole_polaron_mass_m_e": 0.35, "mean_longitudinal_polar_phonon_meV": 41}, "ground_state": {"method": "r²SCAN", "program": "dft", "energy_above_hull_meV_per_atom": 44, "magnetic_order": "none"}, "notes_on_the_results": {"notes": ["ε∞ is 10.69 and ε₀ is 12.3, and 1/ε∞ − 1/ε₀, as a mean over directions, is 0.0125. The longitudinal polar modes that screen most lie between 26 and 59 meV.", "Electrons, at the zone-boundary point k = (0.5, 0.5, 0): the conductivity mass is 0.26, and α uses ⟨√m⟩² = 0.26. Summed over the polar modes, α is 0.12, and with a mean phonon of 41 meV the length √(ħ/2mω) is 18.7 Å. The polaron is bound by 5.0 meV, and its mass is 0.27. None of these numbers for the electrons counts as a value, since in r²SCAN another valley at a point near k = (0.14, 0, 1), or a flat stretch of the band, lies within 0.05 eV of their edge, and the model leaves that out.", "Holes, at Γ: the conductivity mass is 0.34, and α uses ⟨√m⟩² = 0.37, over 2 bands. Summed over the polar modes, α is 0.14, and with a mean phonon of 41 meV the length √(ħ/2mω) is 15.8 Å. The polaron is bound by 5.9 meV, and its mass is 0.35. By direction and band, the masses run from about 0.10 to 2.0 or more, so one mass stands for them only roughly.", "With so narrow a calculated gap, ε∞ and a light band's mass can be far off, and the polarons' values with them."]}, "run_times": {"this_property": ["r²SCAN DFPT Γ-point phonons, permittivity and Born charges with their ground state (8 atoms, 5×5×5 k-mesh, further k-points of its own for the field's response): 35 s on 16 vCPUs (AMD EPYC).", "r²SCAN single point with band energies, 4 runs (8 atoms, 4×4×4 k-mesh): from 11 s (bands at 13 k-points) to 20 s (bands at 91 k-points) on 4 vCPUs (AMD EPYC), summing to 56 s.", "Together these used 13 vCPU-minutes."]}}